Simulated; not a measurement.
{"material": "amorphous P₀.₈Ti₀.₂O₂.₄ on 4H-SiC", "family": "amorphous insulators on GaN and silicon carbide", "design": {"channel": "4H-SiC", "host": "P", "guest": "Ti", "share": 0.2, "nitrogen": 0}, "what": "one periodic stack of amorphous P₀.₈Ti₀.₂O₂.₄ and 4H-SiC(0001), with two interfaces", "formula": "Ti6C120H24O84P24Si120", "method": "Quenched from the melt with the learned potential PET-MAD, and partly relaxed in r²SCAN with the channel's inner planes held. The barriers use this stack's line-up, HSE06 edges for the channel, and dielectric-dependent PBE0 edges for the vibrating glass. The channel is two mirrored halves, whose backs are capped with hydrogen and face each other across a gap.", "check_against_measurements": {"summary": "Barriers for holes were compared with 18 photoemission values from three groups, mostly of simple oxides on GaN. A change of insulator within one group's values was 0.63 eV off, against 1.03 eV for predicting no change, but among the metal oxides alone it was hardly better than predicting no change. Barriers for electrons failed the same check (1.6 eV off, no better than no change), and oxynitrides, the interface's own dipole and the other properties are unchecked.", "properties": {"barrier for holes": {"bar": "missed, with an error in a change of 0.63 eV, where 0.5 was allowed and predicting no change gives 1.03", "least_change_taken_as_resolved": "0.65 eV"}}, "failed": {"barrier for electrons": "an error in a change of 1.63 eV, against a bar of 0.50 and 1.60 for predicting no change"}}, "known_limit": "Against 12 measured cases on GaN and SiC, ten of this method's conduction edges were within about 0.8 eV, as often high as low. MgO's was about 3 eV too low, and that of an oxide of Al and Ti 1.5 eV too high. So a change in the barrier for electrons between insulators was no better than predicting none.", "caveats": ["By our own rule, a cell is partly crystallised if its cations' strongest Bragg peak is over half a perfect crystal's. Glassy ones have 0.15 to 0.4 of it, and some lie between.", "The hybrid's gaps of these glasses can miss those of real films by about 2 eV either way. Silica's is 9.9 eV against a measured 8.9 (Afanas'ev and Stesmans, 2000), and MgO's barriers on GaN are 2.3 eV for holes and 0.1 for electrons, against a measured 1.2 and 2.8 (Supardan and colleagues, 2019)."], "quench_ps": 13.8, "partly_crystallised": false, "strongest_bragg_peak_of_the_cations": 0.33, "barriers_ev": {"electrons": 4.152, "holes": -0.752}, "r2scan_gap_at_one_k_point_ev": 0.079, "largest_force_left_ev_angstrom": 0.071, "structure_from_learned_potential": {"lattice_angstrom": [[9.228, 5.328, 0.0], [-9.228, 5.328, 0.0], [0.0, 0.0, 51.202]], "sites_fractional": [["Si", 0.0071, 0.5033, 0.533], ["Si", 0.164, 0.836, 0.5344], ["Si", 0.9992, 0.9987, 0.5343], ["Si", 0.1689, 0.3395, 0.5345], ["Si", 0.3367, 0.6708, 0.5335], ["Si", 0.334, 0.1708, 0.5352], ["Si", 0.5052, 0.5034, 0.5353], ["Si", 0.6674, 0.8401, 0.5369], ["Si", 0.5046, 0.0053, 0.5356], ["Si", 0.6723, 0.3371, 0.5353], ["Si", 0.8381, 0.6743, 0.5339], ["Si", 0.8322, 0.1669, 0.5361], ["C", 0.1703, 0.6725, 0.5221], ["C", 0.334, 0.003, 0.5242], ["C", 0.1665, 0.17, 0.5239], ["C", 0.3377, 0.5028, 0.5227], ["C", 0.5018, 0.8367, 0.5231], ["C", 0.5034, 0.3357, 0.5236], ["C", 0.6687, 0.6717, 0.5239], ["C", 0.8344, 0.0019, 0.5234], ["C", 0.6696, 0.1713, 0.5227], ["C", 0.8381, 0.505, 0.5237], ["C", 0.0017, 0.8366, 0.521], ["C", 0.0001, 0.3329, 0.5227], ["Si", 0.1674, 0.6681, 0.4854], ["Si", 0.3335, 0.0006, 0.4863], ["Si", 0.1662, 0.1672, 0.4861], ["Si", 0.3344, 0.5004, 0.4857], ["Si", 0.5006, 0.834, 0.4861], ["Si", 0.5005, 0.3334, 0.4861], ["Si", 0.6668, 0.6681, 0.4863], ["Si", 0.8331, 0.0001, 0.4863], ["Si", 0.6672, 0.1675, 0.486], ["Si", 0.834, 0.5006, 0.4859], ["Si", 0.0, 0.8337, 0.485], ["Si", 0.9994, 0.3324, 0.4858], ["C", 0.1667, 0.5, 0.4739], ["C", 0.3333, 0.8333, 0.4739], ["C", 0.1667, 1.0, 0.4739], ["C", 0.3333, 0.3333, 0.4739], ["C", 0.5, 0.6667, 0.4739], ["C", 0.5, 0.1667, 0.4739], ["C", 0.6667, 0.5, 0.4739], ["C", 0.8333, 0.8333, 0.4739], ["C", 0.6667, 1.0, 0.4739], ["C", 0.8333, 0.3333, 0.4739], ["C", 0.0, 0.6667, 0.4739], ["C", 0.0, 0.1667, 0.4739], ["Si", 0.1667, 0.5, 0.4369], ["Si", 0.3333, 0.8333, 0.4369], ["Si", 0.1667, 1.0, 0.4369], ["Si", 0.3333, 0.3333, 0.4369], ["Si", 0.5, 0.6667, 0.4369], ["Si", 0.5, 0.1667, 0.4369], ["Si", 0.6667, 0.5, 0.4369], ["Si", 0.8333, 0.8333, 0.4369], ["Si", 0.6667, 1.0, 0.4369], ["Si", 0.8333, 0.3333, 0.4369], ["Si", 0.0, 0.6667, 0.4369], ["Si", 0.0, 0.1667, 0.4369], ["C", 0.1667, 0.6667, 0.4245], ["C", 0.3333, 0.0, 0.4245], ["C", 0.1667, 0.1667, 0.4245], ["C", 0.3333, 0.5, 0.4245], ["C", 0.5, 0.8333, 0.4245], ["C", 0.5, 0.3333, 0.4245], ["C", 0.6667, 0.6667, 0.4245], ["C", 0.8333, 0.0, 0.4245], ["C", 0.6667, 0.1667, 0.4245], ["C", 0.8333, 0.5, 0.4245], ["C", 0.0, 0.8333, 0.4245], ["C", 0.0, 0.3333, 0.4245], ["Si", 0.1667, 0.6667, 0.3877], ["Si", 0.3333, 0.0, 0.3877], ["Si", 0.1667, 0.1667, 0.3877], ["Si", 0.3333, 0.5, 0.3877], ["Si", 0.5, 0.8333, 0.3877], ["Si", 0.5, 0.3333, 0.3877], ["Si", 0.6667, 0.6667, 0.3877], ["Si", 0.8333, 0.0, 0.3877], ["Si", 0.6667, 0.1667, 0.3877], ["Si", 0.8333, 0.5, 0.3877], ["Si", 0.0, 0.8333, 0.3877], ["Si", 0.0, 0.3333, 0.3877], ["C", 1.0, 0.5, 0.3755], ["C", 0.1667, 0.8333, 0.3755], ["C", 0.0, 0.0, 0.3755], ["C", 0.1667, 0.3333, 0.3755], ["C", 0.3333, 0.6667, 0.3755], ["C", 0.3333, 0.1667, 0.3755], ["C", 0.5, 0.5, 0.3755], ["C", 0.6667, 0.8333, 0.3755], ["C", 0.5, 1.0, 0.3755], ["C", 0.6667, 0.3333, 0.3755], ["C", 0.8333, 0.6667, 0.3755], ["C", 0.8333, 0.1667, 0.3755], ["Si", 1.0, 0.5, 0.3385], ["Si", 0.1667, 0.8333, 0.3385], ["Si", 0.0, 0.0, 0.3385], ["Si", 0.1667, 0.3333, 0.3385], ["Si", 0.3333, 0.6667, 0.3385], ["Si", 0.3333, 0.1667, 0.3385], ["Si", 0.5, 0.5, 0.3385], ["Si", 0.6667, 0.8333, 0.3385], ["Si", 0.5, 1.0, 0.3385], ["Si", 0.6667, 0.3333, 0.3385], ["Si", 0.8333, 0.6667, 0.3385], ["Si", 0.8333, 0.1667, 0.3385], ["C", 0.1667, 0.6667, 0.3262], ["C", 0.3333, 0.0, 0.3262], ["C", 0.1667, 0.1667, 0.3262], ["C", 0.3333, 0.5, 0.3262], ["C", 0.5, 0.8333, 0.3262], ["C", 0.5, 0.3333, 0.3262], ["C", 0.6667, 0.6667, 0.3262], ["C", 0.8333, 0.0, 0.3262], ["C", 0.6667, 0.1667, 0.3262], ["C", 0.8333, 0.5, 0.3262], ["C", 0.0, 0.8333, 0.3262], ["C", 0.0, 0.3333, 0.3262], ["H", 0.1667, 0.6667, 0.3053], ["H", 0.3333, 0.0, 0.3053], ["H", 0.1667, 0.1667, 0.3053], ["H", 0.3333, 0.5, 0.3053], ["H", 0.5, 0.8333, 0.3053], ["H", 0.5, 0.3333, 0.3053], ["H", 0.6667, 0.6667, 0.3053], ["H", 0.8333, 0.0, 0.3053], ["H", 0.6667, 0.1667, 0.3053], ["H", 0.8333, 0.5, 0.3053], ["H", 0.0, 0.8333, 0.3053], ["H", 0.0, 0.3333, 0.3053], ["Si", 0.9981, 0.4991, 0.0008], ["Si", 0.1616, 0.8329, 0.0013], ["Si", 0.0001, 0.9981, 0.0011], ["Si", 0.1698, 0.3342, 0.0007], ["Si", 0.3359, 0.6706, 0.0001], ["Si", 0.3339, 0.1704, 0.0001], ["Si", 0.4964, 0.4968, 0.0003], ["Si", 0.6685, 0.8334, 1.0], ["Si", 0.4992, 0.9948, 0.9994], ["Si", 0.669, 0.3341, 0.0009], ["Si", 0.8343, 0.6668, 0.0022], ["Si", 0.8344, 0.1746, 0.0001], ["C", 0.1665, 0.6676, 0.0114], ["C", 0.3329, 0.0002, 0.0105], ["C", 0.1658, 0.1654, 0.0125], ["C", 0.3337, 0.5028, 0.0123], ["C", 0.5025, 0.8332, 0.0125], ["C", 0.5015, 0.3336, 0.0123], ["C", 0.6651, 0.6648, 0.0116], ["C", 0.8345, 0.0038, 0.0107], ["C", 0.6634, 0.1639, 0.012], ["C", 0.8336, 0.5006, 0.0132], ["C", 0.9985, 0.8336, 0.0142], ["C", 0.0034, 0.3354, 0.0124], ["Si", 0.1665, 0.6665, 0.0492], ["Si", 0.3336, 0.0004, 0.0489], ["Si", 0.1663, 0.1663, 0.0495], ["Si", 0.3334, 0.5009, 0.0494], ["Si", 0.5007, 0.8334, 0.0494], ["Si", 0.5004, 0.3334, 0.0494], ["Si", 0.6658, 0.6659, 0.0493], ["Si", 0.8334, 0.001, 0.049], ["Si", 0.6656, 0.1657, 0.0492], ["Si", 0.8333, 0.5001, 0.0499], ["Si", 1.0, 0.8335, 0.0503], ["Si", 0.0008, 0.3337, 0.0494], ["C", 0.1667, 0.5, 0.0614], ["C", 0.3333, 0.8333, 0.0614], ["C", 0.1667, 1.0, 0.0614], ["C", 0.3333, 0.3333, 0.0614], ["C", 0.5, 0.6667, 0.0614], ["C", 0.5, 0.1667, 0.0614], ["C", 0.6667, 0.5, 0.0614], ["C", 0.8333, 0.8333, 0.0614], ["C", 0.6667, 1.0, 0.0614], ["C", 0.8333, 0.3333, 0.0614], ["C", 0.0, 0.6667, 0.0614], ["C", 0.0, 0.1667, 0.0614], ["Si", 0.1667, 0.5, 0.0983], ["Si", 0.3333, 0.8333, 0.0983], ["Si", 0.1667, 1.0, 0.0983], ["Si", 0.3333, 0.3333, 0.0983], ["Si", 0.5, 0.6667, 0.0983], ["Si", 0.5, 0.1667, 0.0983], ["Si", 0.6667, 0.5, 0.0983], ["Si", 0.8333, 0.8333, 0.0983], ["Si", 0.6667, 1.0, 0.0983], ["Si", 0.8333, 0.3333, 0.0983], ["Si", 0.0, 0.6667, 0.0983], ["Si", 0.0, 0.1667, 0.0983], ["C", 0.1667, 0.6667, 0.1107], ["C", 0.3333, 0.0, 0.1107], ["C", 0.1667, 0.1667, 0.1107], ["C", 0.3333, 0.5, 0.1107], ["C", 0.5, 0.8333, 0.1107], ["C", 0.5, 0.3333, 0.1107], ["C", 0.6667, 0.6667, 0.1107], ["C", 0.8333, 0.0, 0.1107], ["C", 0.6667, 0.1667, 0.1107], ["C", 0.8333, 0.5, 0.1107], ["C", 0.0, 0.8333, 0.1107], ["C", 0.0, 0.3333, 0.1107], ["Si", 0.1667, 0.6667, 0.1475], ["Si", 0.3333, 0.0, 0.1475], ["Si", 0.1667, 0.1667, 0.1475], ["Si", 0.3333, 0.5, 0.1475], ["Si", 0.5, 0.8333, 0.1475], ["Si", 0.5, 0.3333, 0.1475], ["Si", 0.6667, 0.6667, 0.1475], ["Si", 0.8333, 0.0, 0.1475], ["Si", 0.6667, 0.1667, 0.1475], ["Si", 0.8333, 0.5, 0.1475], ["Si", 0.0, 0.8333, 0.1475], ["Si", 0.0, 0.3333, 0.1475], ["C", 1.0, 0.5, 0.1597], ["C", 0.1667, 0.8333, 0.1597], ["C", 0.0, 0.0, 0.1597], ["C", 0.1667, 0.3333, 0.1597], ["C", 0.3333, 0.6667, 0.1597], ["C", 0.3333, 0.1667, 0.1597], ["C", 0.5, 0.5, 0.1597], ["C", 0.6667, 0.8333, 0.1597], ["C", 0.5, 1.0, 0.1597], ["C", 0.6667, 0.3333, 0.1597], ["C", 0.8333, 0.6667, 0.1597], ["C", 0.8333, 0.1667, 0.1597], ["Si", 1.0, 0.5, 0.1967], ["Si", 0.1667, 0.8333, 0.1967], ["Si", 0.0, 0.0, 0.1967], ["Si", 0.1667, 0.3333, 0.1967], ["Si", 0.3333, 0.6667, 0.1967], ["Si", 0.3333, 0.1667, 0.1967], ["Si", 0.5, 0.5, 0.1967], ["Si", 0.6667, 0.8333, 0.1967], ["Si", 0.5, 1.0, 0.1967], ["Si", 0.6667, 0.3333, 0.1967], ["Si", 0.8333, 0.6667, 0.1967], ["Si", 0.8333, 0.1667, 0.1967], ["C", 0.1667, 0.6667, 0.209], ["C", 0.3333, 0.0, 0.209], ["C", 0.1667, 0.1667, 0.209], ["C", 0.3333, 0.5, 0.209], ["C", 0.5, 0.8333, 0.209], ["C", 0.5, 0.3333, 0.209], ["C", 0.6667, 0.6667, 0.209], ["C", 0.8333, 0.0, 0.209], ["C", 0.6667, 0.1667, 0.209], ["C", 0.8333, 0.5, 0.209], ["C", 0.0, 0.8333, 0.209], ["C", 0.0, 0.3333, 0.209], ["H", 0.1667, 0.6667, 0.2299], ["H", 0.3333, 0.0, 0.2299], ["H", 0.1667, 0.1667, 0.2299], ["H", 0.3333, 0.5, 0.2299], ["H", 0.5, 0.8333, 0.2299], ["H", 0.5, 0.3333, 0.2299], ["H", 0.6667, 0.6667, 0.2299], ["H", 0.8333, 0.0, 0.2299], ["H", 0.6667, 0.1667, 0.2299], ["H", 0.8333, 0.5, 0.2299], ["H", 0.0, 0.8333, 0.2299], ["H", 0.0, 0.3333, 0.2299], ["O", 0.3162, 0.6481, 0.566], ["O", 0.5717, 0.9911, 0.7376], ["O", 0.6629, 0.8591, 0.5685], ["O", 0.6783, 0.8465, 0.8478], ["O", 0.8961, 0.7968, 0.8446], ["P", 0.7049, 0.5197, 0.7395], ["O", 0.6706, 0.6134, 0.6812], ["O", 0.0896, 0.2723, 0.6846], ["O", 0.838, 0.2145, 0.969], ["O", 0.4585, 0.3466, 0.6777], ["O", 0.4305, 0.5496, 0.7971], ["O", 0.531, 0.6231, 0.611], ["O", 0.9829, 0.4784, 0.6507], ["O", 0.6508, 0.2789, 0.6918], ["O", 0.3246, 0.184, 0.567], ["O", 0.4751, 0.9958, 0.6931], ["Ti", 0.9062, 0.7386, 0.6947], ["Ti", 0.6661, 0.0082, 0.5888], ["O", 0.8972, 0.5537, 0.8568], ["O", 0.6522, 0.5132, 0.7666], ["O", 0.2983, 0.8302, 0.9314], ["O", 0.7543, 0.9082, 0.7403], ["O", 0.9969, 0.9653, 0.9684], ["P", 0.8892, 0.9928, 0.7216], ["O", 0.7741, 0.1143, 0.7698], ["Ti", 0.1088, 0.9509, 0.6432], ["O", 0.567, 0.4479, 0.7205], ["O", 0.8678, 0.5427, 0.6915], ["P", 0.5361, 0.4907, 0.6923], ["O", 0.1953, 0.3335, 0.9688], ["P", 0.3802, 0.603, 0.7218], ["O", 0.0856, 0.8454, 0.7119], ["O", 0.4964, 0.1162, 0.6499], ["O", 0.843, 0.101, 0.7083], ["O", 0.3324, 0.1977, 0.9683], ["O", 0.7384, 0.2775, 0.6111], ["O", 0.8932, 0.5253, 0.5992], ["P", 0.521, 0.4986, 0.598], ["O", 0.7877, 0.0308, 0.9345], ["O", 0.9086, 0.3446, 0.7001], ["O", 0.9868, 0.816, 0.9285], ["O", 0.5798, 0.8414, 0.7758], ["O", 0.8582, 0.7006, 0.5661], ["P", 0.9059, 0.1125, 0.6369], ["O", 0.4583, 0.7686, 0.7092], ["O", 0.4141, 0.5292, 0.6973], ["O", 0.8579, 0.6905, 0.9695], ["O", 0.7783, 0.0199, 0.6185], ["O", 0.0432, 0.506, 0.5645], ["Ti", 0.5671, 0.647, 0.7788], ["O", 0.8427, 0.1552, 0.662], ["O", 0.4814, 0.614, 0.7433], ["P", 0.9951, 0.8327, 0.5793], ["O", 0.8182, 0.155, 0.5677], ["P", 0.4257, 0.0243, 0.6263], ["O", 0.3045, 0.858, 0.7296], ["O", 0.6838, 0.3517, 0.5674], ["O", 0.9435, 0.9661, 0.8944], ["O", 0.1706, 0.5247, 0.6061], ["O", 0.0315, 0.0681, 0.7336], ["O", 0.1315, 0.8307, 0.5667], ["P", 0.8347, 0.3469, 0.9552], ["O", 0.3466, 0.6929, 0.9679], ["O", 0.1294, 0.8283, 0.9688], ["O", 0.003, 0.2549, 0.6231], ["O", 0.5256, 0.8152, 0.9321], ["O", 0.1792, 0.3739, 0.5671], ["O", 0.9772, 0.0293, 0.6457], ["O", 0.18, 0.101, 0.6096], ["O", 0.4686, 0.4702, 0.9684], ["P", 0.6914, 0.8786, 0.939], ["O", 0.7332, 0.7736, 0.9241], ["P", 0.7295, 0.7597, 0.8347], ["O", 0.3768, 0.3508, 0.6046], ["O", 0.996, 0.7977, 0.6621], ["P", 0.9928, 0.8256, 0.9579], ["P", 0.4051, 0.8273, 0.9483], ["O", 0.8134, 0.6686, 0.7301], ["P", 0.2139, 0.9471, 0.7299], ["O", 0.2468, 0.0677, 0.6656], ["P", 0.8337, 0.645, 0.8587], ["P", 0.4533, 0.9059, 0.7169], ["P", 0.8742, 0.8236, 0.9057], ["P", 0.7916, 0.3918, 0.7029], ["O", 0.6966, 0.343, 0.969], ["O", 0.4385, 0.1494, 0.605], ["O", 0.8614, 0.8866, 0.699], ["Ti", 0.4243, 0.15, 0.6833], ["O", 0.3193, 0.0892, 0.7146], ["O", 0.8334, 0.6844, 0.8906], ["O", 0.5224, 0.0132, 0.5666], ["O", 0.2262, 0.5444, 0.7258], ["O", 0.5125, 0.9624, 0.6142], ["O", 0.6756, 0.8225, 0.9682], ["P", 0.3312, 0.3341, 0.9549], ["P", 0.7417, 0.4008, 0.596], ["O", 0.5185, 0.5019, 0.5673], ["O", 0.1888, 0.9654, 0.7573], ["P", 0.3217, 0.1878, 0.5974], ["O", 0.6387, 0.4572, 0.6064], ["O", 0.988, 0.8276, 0.6077], ["Ti", 0.9679, 0.4163, 0.622], ["O", 0.6744, 0.5987, 0.8498], ["O", 0.8337, 0.354, 0.9272], ["O", 0.3282, 0.3332, 0.9269], ["O", 0.2659, 0.915, 0.628], ["O", 0.7693, 0.4137, 0.7333], ["P", 0.6763, 0.9715, 0.7594], ["O", 0.9719, 0.4826, 0.9689], ["P", 0.9379, 0.2247, 0.6885], ["O", 0.491, 0.9659, 0.9671], ["O", 0.7241, 0.7351, 0.8059], ["O", 0.9992, 0.9705, 0.5664], ["P", 0.1794, 0.5136, 0.5776]]}, "structure_after_r2scan": {"lattice_angstrom": [[9.228, 5.328, 0.0], [-9.228, 5.328, 0.0], [0.0, 0.0, 51.202]], "sites_fractional": [["Si", 0.0042, 0.4999, 0.5333], ["Si", 0.1619, 0.8329, 0.5345], ["Si", 0.9958, 0.9944, 0.5347], ["Si", 0.1663, 0.3362, 0.5347], ["Si", 0.3339, 0.6673, 0.5341], ["Si", 0.3322, 0.1663, 0.5361], ["Si", 0.5028, 0.4987, 0.536], ["Si", 0.6643, 0.8365, 0.537], ["Si", 0.5021, 0.0026, 0.5356], ["Si", 0.6705, 0.333, 0.5354], ["Si", 0.8351, 0.6693, 0.5337], ["Si", 0.8292, 0.1627, 0.5365], ["C", 0.1681, 0.6695, 0.5223], ["C", 0.3315, 0.9999, 0.524], ["C", 0.1648, 0.1666, 0.5244], ["C", 0.3363, 0.5, 0.523], ["C", 0.4985, 0.8332, 0.5231], ["C", 0.501, 0.3318, 0.5239], ["C", 0.6658, 0.6676, 0.5241], ["C", 0.8324, 0.9986, 0.5233], ["C", 0.6677, 0.1683, 0.5225], ["C", 0.8357, 0.5012, 0.5233], ["C", 0.9994, 0.8333, 0.521], ["C", 0.9979, 0.3301, 0.5227], ["Si", 0.1672, 0.6679, 0.4857], ["Si", 0.3331, 1.0, 0.4865], ["Si", 0.1659, 0.1666, 0.4865], ["Si", 0.3345, 0.5001, 0.4861], ["Si", 0.4999, 0.8332, 0.4863], ["Si", 0.5001, 0.3325, 0.4865], ["Si", 0.6662, 0.6673, 0.4866], ["Si", 0.8328, 0.9995, 0.4865], ["Si", 0.667, 0.167, 0.4862], ["Si", 0.8337, 0.4998, 0.486], ["Si", 0.9998, 0.8334, 0.4852], ["Si", 0.9988, 0.3317, 0.486], ["C", 0.1667, 0.5, 0.4739], ["C", 0.3333, 0.8333, 0.4739], ["C", 0.1667, 1.0, 0.4739], ["C", 0.3333, 0.3333, 0.4739], ["C", 0.5, 0.6667, 0.4739], ["C", 0.5, 0.1667, 0.4739], ["C", 0.6667, 0.5, 0.4739], ["C", 0.8333, 0.8333, 0.4739], ["C", 0.6667, 1.0, 0.4739], ["C", 0.8333, 0.3333, 0.4739], ["C", 0.0, 0.6667, 0.4739], ["C", 0.0, 0.1667, 0.4739], ["Si", 0.1667, 0.5, 0.4369], ["Si", 0.3333, 0.8333, 0.4369], ["Si", 0.1667, 1.0, 0.4369], ["Si", 0.3333, 0.3333, 0.4369], ["Si", 0.5, 0.6667, 0.4369], ["Si", 0.5, 0.1667, 0.4369], ["Si", 0.6667, 0.5, 0.4369], ["Si", 0.8333, 0.8333, 0.4369], ["Si", 0.6667, 1.0, 0.4369], ["Si", 0.8333, 0.3333, 0.4369], ["Si", 0.0, 0.6667, 0.4369], ["Si", 0.0, 0.1667, 0.4369], ["C", 0.1667, 0.6667, 0.4245], ["C", 0.3333, 0.0, 0.4245], ["C", 0.1667, 0.1667, 0.4245], ["C", 0.3333, 0.5, 0.4245], ["C", 0.5, 0.8333, 0.4245], ["C", 0.5, 0.3333, 0.4245], ["C", 0.6667, 0.6667, 0.4245], ["C", 0.8333, 0.0, 0.4245], ["C", 0.6667, 0.1667, 0.4245], ["C", 0.8333, 0.5, 0.4245], ["C", 0.0, 0.8333, 0.4245], ["C", 0.0, 0.3333, 0.4245], ["Si", 0.1667, 0.6667, 0.3877], ["Si", 0.3333, 0.0, 0.3877], ["Si", 0.1667, 0.1667, 0.3877], ["Si", 0.3333, 0.5, 0.3877], ["Si", 0.5, 0.8333, 0.3877], ["Si", 0.5, 0.3333, 0.3877], ["Si", 0.6667, 0.6667, 0.3877], ["Si", 0.8333, 0.0, 0.3877], ["Si", 0.6667, 0.1667, 0.3877], ["Si", 0.8333, 0.5, 0.3877], ["Si", 0.0, 0.8333, 0.3877], ["Si", 0.0, 0.3333, 0.3877], ["C", 1.0, 0.5, 0.3755], ["C", 0.1667, 0.8333, 0.3755], ["C", 0.0, 0.0, 0.3755], ["C", 0.1667, 0.3333, 0.3755], ["C", 0.3333, 0.6667, 0.3755], ["C", 0.3333, 0.1667, 0.3755], ["C", 0.5, 0.5, 0.3755], ["C", 0.6667, 0.8333, 0.3755], ["C", 0.5, 1.0, 0.3755], ["C", 0.6667, 0.3333, 0.3755], ["C", 0.8333, 0.6667, 0.3755], ["C", 0.8333, 0.1667, 0.3755], ["Si", 1.0, 0.5, 0.3385], ["Si", 0.1667, 0.8333, 0.3385], ["Si", 0.0, 0.0, 0.3385], ["Si", 0.1667, 0.3333, 0.3385], ["Si", 0.3333, 0.6667, 0.3385], ["Si", 0.3333, 0.1667, 0.3385], ["Si", 0.5, 0.5, 0.3385], ["Si", 0.6667, 0.8333, 0.3385], ["Si", 0.5, 1.0, 0.3385], ["Si", 0.6667, 0.3333, 0.3385], ["Si", 0.8333, 0.6667, 0.3385], ["Si", 0.8333, 0.1667, 0.3385], ["C", 0.1667, 0.6667, 0.3262], ["C", 0.3333, 0.0, 0.3262], ["C", 0.1667, 0.1667, 0.3262], ["C", 0.3333, 0.5, 0.3262], ["C", 0.5, 0.8333, 0.3262], ["C", 0.5, 0.3333, 0.3262], ["C", 0.6667, 0.6667, 0.3262], ["C", 0.8333, 0.0, 0.3262], ["C", 0.6667, 0.1667, 0.3262], ["C", 0.8333, 0.5, 0.3262], ["C", 0.0, 0.8333, 0.3262], ["C", 0.0, 0.3333, 0.3262], ["H", 0.1667, 0.6667, 0.3053], ["H", 0.3333, 0.0, 0.3053], ["H", 0.1667, 0.1667, 0.3053], ["H", 0.3333, 0.5, 0.3053], ["H", 0.5, 0.8333, 0.3053], ["H", 0.5, 0.3333, 0.3053], ["H", 0.6667, 0.6667, 0.3053], ["H", 0.8333, 0.0, 0.3053], ["H", 0.6667, 0.1667, 0.3053], ["H", 0.8333, 0.5, 0.3053], ["H", 0.0, 0.8333, 0.3053], ["H", 0.0, 0.3333, 0.3053], ["Si", 0.9975, 0.498, 0.0003], ["Si", 0.1613, 0.8327, 0.0009], ["Si", 0.9999, 0.9977, 0.001], ["Si", 0.1696, 0.3337, 0.0003], ["Si", 0.3359, 0.6704, 0.9997], ["Si", 0.3338, 0.17, 0.9999], ["Si", 0.4965, 0.4966, 0.0001], ["Si", 0.6674, 0.832, 0.9995], ["Si", 0.4992, 0.9944, 0.9992], ["Si", 0.6689, 0.3335, 0.0005], ["Si", 0.8343, 0.6669, 0.0018], ["Si", 0.834, 0.1728, 0.9999], ["C", 0.166, 0.6669, 0.0111], ["C", 0.3329, 1.0, 0.0105], ["C", 0.1657, 0.1651, 0.0124], ["C", 0.3335, 0.5027, 0.0122], ["C", 0.5022, 0.8328, 0.0125], ["C", 0.5018, 0.3332, 0.0122], ["C", 0.6652, 0.6644, 0.0115], ["C", 0.8337, 0.0025, 0.0107], ["C", 0.6633, 0.1635, 0.0121], ["C", 0.8335, 0.5005, 0.013], ["C", 0.9985, 0.8332, 0.0142], ["C", 0.0033, 0.3345, 0.0123], ["Si", 0.1662, 0.6662, 0.0489], ["Si", 0.3334, 0.0003, 0.0487], ["Si", 0.1662, 0.1661, 0.0493], ["Si", 0.3333, 0.5009, 0.0491], ["Si", 0.5007, 0.8332, 0.0492], ["Si", 0.5006, 0.3332, 0.0492], ["Si", 0.6657, 0.6657, 0.0491], ["Si", 0.8332, 0.0008, 0.0488], ["Si", 0.6654, 0.1654, 0.0491], ["Si", 0.8332, 0.5001, 0.0496], ["Si", 0.9999, 0.8333, 0.0502], ["Si", 0.001, 0.3335, 0.0492], ["C", 0.1667, 0.5, 0.0614], ["C", 0.3333, 0.8333, 0.0614], ["C", 0.1667, 1.0, 0.0614], ["C", 0.3333, 0.3333, 0.0614], ["C", 0.5, 0.6667, 0.0614], ["C", 0.5, 0.1667, 0.0614], ["C", 0.6667, 0.5, 0.0614], ["C", 0.8333, 0.8333, 0.0614], ["C", 0.6667, 1.0, 0.0614], ["C", 0.8333, 0.3333, 0.0614], ["C", 0.0, 0.6667, 0.0614], ["C", 0.0, 0.1667, 0.0614], ["Si", 0.1667, 0.5, 0.0983], ["Si", 0.3333, 0.8333, 0.0983], ["Si", 0.1667, 1.0, 0.0983], ["Si", 0.3333, 0.3333, 0.0983], ["Si", 0.5, 0.6667, 0.0983], ["Si", 0.5, 0.1667, 0.0983], ["Si", 0.6667, 0.5, 0.0983], ["Si", 0.8333, 0.8333, 0.0983], ["Si", 0.6667, 1.0, 0.0983], ["Si", 0.8333, 0.3333, 0.0983], ["Si", 0.0, 0.6667, 0.0983], ["Si", 0.0, 0.1667, 0.0983], ["C", 0.1667, 0.6667, 0.1107], ["C", 0.3333, 0.0, 0.1107], ["C", 0.1667, 0.1667, 0.1107], ["C", 0.3333, 0.5, 0.1107], ["C", 0.5, 0.8333, 0.1107], ["C", 0.5, 0.3333, 0.1107], ["C", 0.6667, 0.6667, 0.1107], ["C", 0.8333, 0.0, 0.1107], ["C", 0.6667, 0.1667, 0.1107], ["C", 0.8333, 0.5, 0.1107], ["C", 0.0, 0.8333, 0.1107], ["C", 0.0, 0.3333, 0.1107], ["Si", 0.1667, 0.6667, 0.1475], ["Si", 0.3333, 0.0, 0.1475], ["Si", 0.1667, 0.1667, 0.1475], ["Si", 0.3333, 0.5, 0.1475], ["Si", 0.5, 0.8333, 0.1475], ["Si", 0.5, 0.3333, 0.1475], ["Si", 0.6667, 0.6667, 0.1475], ["Si", 0.8333, 0.0, 0.1475], ["Si", 0.6667, 0.1667, 0.1475], ["Si", 0.8333, 0.5, 0.1475], ["Si", 0.0, 0.8333, 0.1475], ["Si", 0.0, 0.3333, 0.1475], ["C", 1.0, 0.5, 0.1597], ["C", 0.1667, 0.8333, 0.1597], ["C", 0.0, 0.0, 0.1597], ["C", 0.1667, 0.3333, 0.1597], ["C", 0.3333, 0.6667, 0.1597], ["C", 0.3333, 0.1667, 0.1597], ["C", 0.5, 0.5, 0.1597], ["C", 0.6667, 0.8333, 0.1597], ["C", 0.5, 1.0, 0.1597], ["C", 0.6667, 0.3333, 0.1597], ["C", 0.8333, 0.6667, 0.1597], ["C", 0.8333, 0.1667, 0.1597], ["Si", 1.0, 0.5, 0.1967], ["Si", 0.1667, 0.8333, 0.1967], ["Si", 0.0, 0.0, 0.1967], ["Si", 0.1667, 0.3333, 0.1967], ["Si", 0.3333, 0.6667, 0.1967], ["Si", 0.3333, 0.1667, 0.1967], ["Si", 0.5, 0.5, 0.1967], ["Si", 0.6667, 0.8333, 0.1967], ["Si", 0.5, 1.0, 0.1967], ["Si", 0.6667, 0.3333, 0.1967], ["Si", 0.8333, 0.6667, 0.1967], ["Si", 0.8333, 0.1667, 0.1967], ["C", 0.1667, 0.6667, 0.209], ["C", 0.3333, 0.0, 0.209], ["C", 0.1667, 0.1667, 0.209], ["C", 0.3333, 0.5, 0.209], ["C", 0.5, 0.8333, 0.209], ["C", 0.5, 0.3333, 0.209], ["C", 0.6667, 0.6667, 0.209], ["C", 0.8333, 0.0, 0.209], ["C", 0.6667, 0.1667, 0.209], ["C", 0.8333, 0.5, 0.209], ["C", 0.0, 0.8333, 0.209], ["C", 0.0, 0.3333, 0.209], ["H", 0.1667, 0.6667, 0.2299], ["H", 0.3333, 0.0, 0.2299], ["H", 0.1667, 0.1667, 0.2299], ["H", 0.3333, 0.5, 0.2299], ["H", 0.5, 0.8333, 0.2299], ["H", 0.5, 0.3333, 0.2299], ["H", 0.6667, 0.6667, 0.2299], ["H", 0.8333, 0.0, 0.2299], ["H", 0.6667, 0.1667, 0.2299], ["H", 0.8333, 0.5, 0.2299], ["H", 0.0, 0.8333, 0.2299], ["H", 0.0, 0.3333, 0.2299], ["O", 0.3094, 0.6424, 0.5666], ["O", 0.5295, 0.9233, 0.7391], ["O", 0.6556, 0.8516, 0.5683], ["O", 0.6583, 0.7649, 0.8542], ["O", 0.8893, 0.7462, 0.845], ["P", 0.6795, 0.4692, 0.7411], ["O", 0.6275, 0.5553, 0.6829], ["O", 0.0601, 0.2184, 0.6868], ["O", 0.8365, 0.2101, 0.9689], ["O", 0.4273, 0.2845, 0.6806], ["O", 0.4034, 0.4918, 0.8006], ["O", 0.5257, 0.6061, 0.6119], ["O", 0.9773, 0.4518, 0.6532], ["O", 0.6129, 0.2067, 0.6967], ["O", 0.3227, 0.1692, 0.5679], ["O", 0.4281, 0.9243, 0.6946], ["Ti", 0.8669, 0.6781, 0.694], ["Ti", 0.657, 0.9993, 0.5893], ["O", 0.9235, 0.5313, 0.8647], ["O", 0.6318, 0.4653, 0.7683], ["O", 0.2973, 0.8318, 0.9315], ["O", 0.7173, 0.8478, 0.7405], ["O", 0.997, 0.9659, 0.9685], ["P", 0.8519, 0.9325, 0.7219], ["O", 0.7392, 0.057, 0.7694], ["Ti", 0.08, 0.9056, 0.6442], ["O", 0.539, 0.3914, 0.7228], ["O", 0.8173, 0.4744, 0.6908], ["P", 0.4993, 0.4295, 0.695], ["O", 0.1959, 0.3328, 0.9685], ["P", 0.3392, 0.5352, 0.7251], ["O", 0.0497, 0.7787, 0.71], ["O", 0.4709, 0.0685, 0.6521], ["O", 0.8079, 0.0424, 0.7084], ["O", 0.3326, 0.1971, 0.9681], ["O", 0.7251, 0.2513, 0.6103], ["O", 0.8854, 0.5046, 0.6017], ["P", 0.5138, 0.4811, 0.5988], ["O", 0.7908, 0.0243, 0.9344], ["O", 0.8774, 0.2908, 0.7021], ["O", 0.9859, 0.8206, 0.9283], ["O", 0.5522, 0.7843, 0.7778], ["O", 0.8552, 0.6894, 0.5658], ["P", 0.8907, 0.0843, 0.6378], ["O", 0.4123, 0.6985, 0.7114], ["O", 0.3722, 0.4593, 0.7008], ["O", 0.8587, 0.6914, 0.9693], ["O", 0.7669, 0.0009, 0.6178], ["O", 0.038, 0.503, 0.5649], ["Ti", 0.5364, 0.5885, 0.7818], ["O", 0.8202, 0.1171, 0.6626], ["O", 0.4446, 0.5519, 0.7461], ["P", 0.9891, 0.8231, 0.5792], ["O", 0.8142, 0.1484, 0.5678], ["P", 0.405, 0.9923, 0.627], ["O", 0.2622, 0.7925, 0.7322], ["O", 0.6868, 0.3465, 0.5674], ["O", 0.9284, 0.948, 0.8916], ["O", 0.1624, 0.5103, 0.6067], ["O", 0.9955, 0.0085, 0.7335], ["O", 0.128, 0.8262, 0.5667], ["P", 0.8336, 0.3422, 0.9547], ["O", 0.3474, 0.6932, 0.9677], ["O", 0.1292, 0.8291, 0.9686], ["O", 0.9901, 0.2303, 0.625], ["O", 0.525, 0.816, 0.9316], ["O", 0.1734, 0.3691, 0.5671], ["O", 0.9575, 0.9956, 0.6455], ["O", 0.1672, 0.0815, 0.6095], ["O", 0.469, 0.4697, 0.9683], ["P", 0.6899, 0.8727, 0.9383], ["O", 0.7249, 0.7635, 0.9235], ["P", 0.7135, 0.6921, 0.8377], ["O", 0.3686, 0.3341, 0.6049], ["O", 0.9584, 0.7463, 0.6609], ["P", 0.9932, 0.827, 0.9573], ["P", 0.405, 0.828, 0.9478], ["O", 0.7841, 0.6156, 0.7301], ["P", 0.1663, 0.8747, 0.7305], ["O", 0.2157, 0.0102, 0.6675], ["P", 0.8427, 0.6053, 0.8617], ["P", 0.4093, 0.8373, 0.7188], ["P", 0.8634, 0.809, 0.904], ["P", 0.7549, 0.3309, 0.7049], ["O", 0.6962, 0.3401, 0.9687], ["O", 0.4264, 0.1303, 0.6075], ["O", 0.8263, 0.8279, 0.6991], ["Ti", 0.3881, 0.0871, 0.6864], ["O", 0.2775, 0.022, 0.7171], ["O", 0.8288, 0.6635, 0.8927], ["O", 0.5175, 0.0114, 0.5664], ["O", 0.1853, 0.4764, 0.7291], ["O", 0.4966, 0.9395, 0.6132], ["O", 0.6715, 0.8169, 0.9678], ["P", 0.3323, 0.3338, 0.9546], ["P", 0.7352, 0.3817, 0.5968], ["O", 0.5135, 0.4895, 0.5679], ["O", 0.1198, 0.8782, 0.7572], ["P", 0.3118, 0.1688, 0.5986], ["O", 0.6292, 0.4357, 0.6066], ["O", 0.9752, 0.8093, 0.6074], ["Ti", 0.9635, 0.3961, 0.624], ["O", 0.6811, 0.5337, 0.8521], ["O", 0.832, 0.3457, 0.9268], ["O", 0.3324, 0.3351, 0.9266], ["O", 0.2451, 0.8833, 0.6264], ["O", 0.7459, 0.3642, 0.7353], ["P", 0.6413, 0.9112, 0.7602], ["O", 0.9707, 0.4785, 0.9685], ["P", 0.9088, 0.173, 0.6903], ["O", 0.4919, 0.9656, 0.9671], ["O", 0.6977, 0.6734, 0.8089], ["O", 0.9901, 0.9599, 0.5666], ["P", 0.1725, 0.5071, 0.5781]]}, "definitions": "The barrier for holes is the channel's valence edge less the insulator's, and that for electrons is the insulator's conduction edge less the channel's. By our own rule, the glass's valence edge passes over one filled level for every 20 anions, which in oxides usually puts it 0.2 to 0.7 eV under the highest, and with nitrogen can put it further. Its conduction edge passes over up to as many empty levels that are spread over fewer than ten atoms.", "run_times": ["r²SCAN and HSE06 on the channel's crystal (8 atoms): 8 s on 16 vCPUs (Intel Xeon).", "melt, quench and vibrations of the glass with PET-MAD, 6 runs (102 atoms): 965 to 1,821 s each on 4 vCPUs (AMD EPYC, Intel Xeon).", "r²SCAN relaxation of the glass in the DFT code, 6 runs (102 atoms): 288 to 1,166 s each on 16 vCPUs (AMD EPYC, Intel Xeon).", "levels of the glass in the DFT code, once with HSE06 and twice with dielectric-dependent PBE0, 6 runs (102 atoms): 188 to 646 s each on 16 vCPUs (AMD EPYC, Intel Xeon).", "melt and quench of the insulator on the channel with PET-MAD, 10 runs (282 atoms): 1,175 to 1,915 s each on 16 vCPUs (AMD EPYC).", "r²SCAN relaxation of the stack in the DFT code, 10 runs (378 atoms): 286 to 850 s each on 16 vCPUs (AMD EPYC, Intel Xeon)."]}